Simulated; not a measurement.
{"formula": "NaPuBr4", "space_group": "C2/m", "property": "one free layer's structure and bands, and the energy to peel it off the crystal", "method": {"name": "r²SCAN+rVV10, with HSE06 for the gap that is marked so", "program": "dft", "known_error": "Layers with moments or a Hubbard U are all but untested against measurement, and in our tests of r²SCAN+rVV10 on others its exfoliation energies lay within the wide scatter of measurements for three crystals and 35% under the one measurement for a fourth, the gaps of 11 monolayers were on average a fifth narrower than tunnelling spectra give on a substrate (which itself narrows them), and the ionisation energies of three dichalcogenides were within 0.15 eV of the usual values on a substrate, so that with the narrow gaps their affinities came out 0.4 to 0.6 eV too large, while wide-gap BN's ionisation energy was 1.5 eV too small. Those tests were all without HSE06."}, "notes": ["The gap is called direct or indirect in the zone of the layer's magnetic cell.", "X lies along the layer's a, and Y along its b.", "The f electrons may fill other orbitals in each run in HSE06 or with spin–orbit coupling, which isn't checked, so those gaps are less sure.", "The layer's other figures leave out spin–orbit coupling.", "The free layer keeps the order of spins that it has within the crystal, and no other was tried.", "The shortest contact between the crystal's layers is Br–Br.", "The layer was relaxed with about 14 Å of vacuum between its images, keeping its symmetry, and wasn't tested for distortions or unstable vibrations. Its cell is converged to about 0.3% by its stress, with any steps made between relaxations in fixed cells.", "The space group and the ground state are the bulk crystal's, as are the sizes of the errors in the later notes, though their warnings about the method hold for the layer too.", "The remaining notes are on the crystal's structure and ground state.", "A partly filled 5f shell has several states in r²SCAN, and a calculation can end in one that is up to 0.1 eV per atom above the lowest, with another gap and another ranking of the magnetic orders.", "r²SCAN puts the filled 5f levels of plutonium too high and the empty ones too low, so the real gap may be much wider than r²SCAN's, as it was by 1.5 to 2 eV in our tests of three dioxides.", "With spin–orbit coupling a gap in r²SCAN+rVV10 is usually too narrow, so it needn't be nearer the real one than the gap without.", "r²SCAN+rVV10 can choose the wrong magnetic order, or give one to a crystal that really has none."], "caution": "Some of these results are doubtful; see the notes after them.", "structure": {"free_layer": {"layer_group_in_its_standard_setting": "p2/m11", "cell": {"a": 7.321, "b": 8.665, "gamma": 90.0}, "columns": ["element", "x", "y", "height_Å", "moment_within_its_sphere_μB"], "atoms": [["Na", 0.0, 0.0, 0.0, 0.0], ["Na", 0.0, 0.5, 0.0, 0.0], ["Pu", 0.5, 0.25, 0.0, -4.78], ["Pu", 0.5, 0.75, 0.0, 4.78], ["Br", 0.6515, 0.0, -1.61, 0.0], ["Br", 0.6515, 0.5, -1.61, 0.0], ["Br", 0.1758, 0.25, -1.514, 0.03], ["Br", 0.1758, 0.75, -1.514, -0.03], ["Br", 0.8242, 0.25, 1.514, 0.03], ["Br", 0.8242, 0.75, 1.514, -0.03], ["Br", 0.3485, 0.0, 1.61, 0.0], ["Br", 0.3485, 0.5, 1.61, 0.0]], "relaxed_in": "r²SCAN+rVV10"}, "bulk_crystal": {"cell": {"a": 12.597, "b": 4.356, "c": 7.326, "beta": 100.9}, "sites": [["Na", "2a", 0, 0, 0], ["Pu", "2d", 0, 0.5, 0.5], ["Br", "4i", 0.1279, 0, 0.3882], ["Br", "4i", 0.3777, 0, 0.1358]], "relaxed_in": "r²SCAN+rVV10", "starting_structure": "a calculated one from the Alexandria database"}}, "values": {"exfoliation_energy_meV_per_Å2": 9.9, "exfoliation_energy_meV_per_atom": 52, "layer_band_gap_eV": 1.08, "layer_gap_is_direct": null, "layer_least_direct_gap_eV": 1.08, "layer_least_direct_gap_at": "Γ", "layer_band_gap_hse06_eV": 3.47, "layer_band_gap_with_spin_orbit_eV": 0.92, "layer_ionisation_energy_eV": 6.13, "layer_electron_affinity_eV": 5.05, "layer_magnetic_order": "antiferromagnetic", "layer_thickness_between_outermost_nuclei_Å": 3.22, "layer_strain_when_freed_percent": {"least": -0.5, "greatest": -0.1}, "layer_spacing_in_the_crystal_Å": 6.19, "shortest_contact_between_layers_Å": 3.87}, "ground_state": {"method": "r²SCAN+rVV10", "program": "dft", "energy_above_hull_meV_per_atom": 44, "magnetic_order": "antiferromagnetic"}, "notes_on_the_results": {"notes": ["The layer's gap comes out indirect, with its valence top at Y and its conduction bottom at Γ, but by under 0.1 eV, too little for the method to settle.", "In HSE06, by the DFT code, at the same positions and without spin–orbit coupling, the layer's gap is 3.47 eV. The crystal's gap in HSE06 is 3.41 eV.", "In the DFT code's r²SCAN+rVV10, the layer's gap is 0.92 eV with spin–orbit coupling and 1.08 eV without. The run with the coupling was started with the spins along the layer's normal.", "The cell given is the layer's magnetic one, with 2 times the area of its chemical cell.", "The layer keeps about the crystal's gap, which suggests that its f electrons fill the same orbitals. If they don't, the exfoliation energy may be far off.", "The remaining notes are on the crystal's structure and ground state.", "The ground state's moments on plutonium are the spins alone, without the orbital moments that spin–orbit coupling brings. The real moments on plutonium, and their order, may be quite different, or they may vanish."]}, "run_times": {"this_property": ["r²SCAN+rVV10 single point, 11 runs (12 atoms, spin-polarised): from 22 s to 59 s (both of those: 60 k-points) on 16 vCPUs, summing to 7.3 min.", "r²SCAN+rVV10 relaxation in a fixed cell, 4 runs (12 atoms, 12 k-points, spin-polarised, cell with vacuum): from 69 s to 1.9 min (both of those: 4 steps) on 16 vCPUs (Intel Xeon), summing to 6.0 min.", "r²SCAN+rVV10 single point with band energies, 5 runs (12 atoms, spin-polarised, cell with vacuum): from 44 s (12 k-points, bands at 29 k-points) to 87 s (12 k-points, bands at 21 k-points) on 16 vCPUs (Intel Xeon), summing to 5.5 min.", "HSE06 single point with band energies, 2 runs (12 atoms, 9 k-points, bands at 2 k-points, spin-polarised, cell with vacuum): 6.3 to 16 min each on 32 vCPUs.", "HSE06 single point with band energies, 2 runs (12 atoms, 18 k-points, bands at 3 k-points, spin-polarised): 7.5 to 18 min each on 16 vCPUs.", "PBEsol+U single point, 4 runs (12 atoms, spin-polarised): from 15 s (4 k-points, cell with vacuum) to 51 s (8 k-points) on 4 vCPUs (Intel Xeon), summing to 1.9 min.", "PBEsol+U search for the lowest filling of the orbitals, 2 runs (12 atoms, spin-polarised, light settings): 91 s (8 k-points) and 2.5 min (4 k-points, cell with vacuum) on 4 vCPUs (Intel Xeon).", "r²SCAN+rVV10+SOC single point with band energies, 2 runs (12 atoms, 8 k-points, cell with vacuum): 7.6 min (with a search for the band edges over many further k-points) and 8.3 min (bands at 12 k-points) on 16 vCPUs (Intel Xeon).", "Together these used 28 vCPU-hours."]}}